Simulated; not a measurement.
{"formula": "Zr9S2", "space_group": "I4_1/amd", "property": "lattice thermal conductivity", "of": {"temperature_K": 300}, "method": {"name": "the phonons' Boltzmann equation with three-phonon, four-phonon and isotope scattering but none by electrons, and wave-like tunnelling between branches, on forces from r²SCAN", "program": "The DFT code, phono3py 4.13 and FourPhonon 1.3, with our own scripts for the force constants", "known_error": "In our test on six metals, against the lattice's part in published calculations that have the electrons' scattering, three came within 15% and three were about 2 to 4 times too high, and four carbides and nitrides that we checked for their high values were 4 to 9 times too high."}, "notes": ["The conductivity is a mean over directions, for the perfect lattice as it is at 0 K, whether or not that survives to this temperature.", "The force constants were fitted to the forces in 32 randomly displaced supercells, without the long-range forces of Born charges, which need a gap.", "In r²SCAN the crystal has no gap, or one of under 0.1 eV. Heat that electrons carry, which is most of a good metal's, is left out, and so is their scattering of phonons. In our test, InAs, InSb and black phosphorus, whose calculated gaps are under 0.1 eV, came within 13% of their measured conductivities. Cu, TiC and θ-TaN came within 15% of the lattice's part in published calculations that have that scattering, but W was 4 times as high. Al was about 2 to 3.5 times as high as published even without it. TiN, HfN, TaC and NbC, which were checked for their high values, were 4 to 9 times as high as published lattice parts.", "The strongest bonds set the cubic forces' share, which says little of a loosely held atom.", "The carriers' medians are weighted by the heat that each mode carries, and that of the free path needn't be the product of the other two. These medians follow whichever modes still carry the heat, so more scattering can raise them.", "Branches are counted from the lowest at each wavevector.", "The phonons' mesh has 150 wavevectors, and a listed mode's share of the heat is that of all its equivalent wavevectors together. The modes nearest Γ also stand for the longer waves that the mesh misses, so their shares, and those of the lowest frequencies, depend on the mesh.", "Tunnelling between branches is in the conductivity, and is left out of the shares of the heat and of the medians.", "The grains' walls are taken to scatter every phonon. The values by axis within one grain have the bulk crystal's tunnelling.", "An element's sites are numbered in the order in which the structure lists them.", "The heat capacity and the diffusivity too are the vibrations' alone.", "The supercells' electrons are smeared by 0.2 eV, which weakens any anomaly that comes from the Fermi surface.", "Wavevectors q are in the reciprocal axes of the conventional cell."], "caution": "Some of these results are doubtful; see the notes after them.", "values": {"conductivity_W_per_m_K": 4.4, "conductivity_by_axis_W_per_m_K": {"a": 4.5, "b": 4.5, "c": 4.0}, "isotopically_pure_conductivity_W_per_m_K": 4.5, "conductivity_in_100_nm_grains_W_per_m_K": 2.6, "conductivity_by_axis_within_one_100_nm_grain_W_per_m_K": {"a": 2.8, "b": 2.8, "c": 2.2}, "frequency_below_which_heat_is_carried_in_100_nm_grains_cm-1": {"50%": 58, "90%": 135}, "percent_of_heat_by_the_lowest_three_branches_in_100_nm_grains": 53, "lattice_thermal_diffusivity_mm2_per_s": 2.4, "isochoric_heat_capacity_MJ_per_m3_K": 1.85, "heat_carriers": {"median_free_path_nm": 61, "median_speed_km_per_s": 2.8, "median_lifetime_ps": 20, "percent_of_heat_capacity_that_carries_half_the_heat": 0.49}, "frequency_below_which_heat_is_carried_cm-1": {"50%": 47, "90%": 112}, "percent_of_heat_by_frequency_cm-1": {"0 to 20": 8, "20 to 40": 29, "40 to 60": 32, "60 to 80": 13, "80 to 100": 5, "100 to 120": 4, "120 to 140": 3, "140 to 160": 2, "over 160": 3}, "percent_of_heat_by_branch": {"1": 20, "2": 23, "3": 27, "4": 4, "5": 1, "6": 3, "7 to 132": 23}, "modes_that_carry_the_most_heat": [{"branch": 3, "at": "q = (1/5, 0, 1/3)", "equivalent_wavevectors": 8, "frequency_cm-1": 47, "speed_km_per_s": 5.0, "lifetime_ps": 31, "percent_of_heat": 7.3}, {"branch": 3, "at": "q = (1/5, 0, 0)", "equivalent_wavevectors": 4, "frequency_cm-1": 35, "speed_km_per_s": 5.0, "lifetime_ps": 46, "percent_of_heat": 6.9}, {"branch": 3, "at": "q = (1/5, 1/5, 0)", "equivalent_wavevectors": 4, "frequency_cm-1": 50, "speed_km_per_s": 5.0, "lifetime_ps": 30, "percent_of_heat": 3.7}, {"branch": 1, "at": "q = (1/5, 0, 0)", "equivalent_wavevectors": 4, "frequency_cm-1": 20, "speed_km_per_s": 2.9, "lifetime_ps": 73, "percent_of_heat": 3.6}, {"branch": 3, "at": "q = (0, 0, 1/3)", "equivalent_wavevectors": 2, "frequency_cm-1": 31, "speed_km_per_s": 5.2, "lifetime_ps": 56, "percent_of_heat": 3.6}, {"branch": 2, "at": "q = (1/5, 0, 1/3)", "equivalent_wavevectors": 8, "frequency_cm-1": 26, "speed_km_per_s": 2.9, "lifetime_ps": 44, "percent_of_heat": 3.5}, {"branch": 2, "at": "q = (1/5, 0, 0)", "equivalent_wavevectors": 4, "frequency_cm-1": 20, "speed_km_per_s": 3.0, "lifetime_ps": 61, "percent_of_heat": 3.2}, {"branch": 3, "at": "q = (1/5, 1/5, 1/3)", "equivalent_wavevectors": 8, "frequency_cm-1": 58, "speed_km_per_s": 4.3, "lifetime_ps": 19, "percent_of_heat": 3.1}], "heat_capacity_weighted_anharmonic_linewidth_percent_of_frequency": 0.79, "cubic_forces_at_classical_thermal_displacements_percent_of_harmonic": 15, "four_phonon_percent_of_heat_carrying_phonons_scattering": 3, "tunnelling_percent_of_conductivity": 9}, "structure": {"origin_choice": 2, "cell": {"a": 9.814, "c": 19.215}, "sites": [["Zr", "8e", 0, 0.25, 0.0089], ["Zr", "16f", 0.1785, 0, 0], ["Zr", "16h", 0, 0.03, 0.8572], ["Zr", "16h", 0, 0.0782, 0.5702], ["Zr", "16h", 0, 0.1039, 0.3009], ["S", "16g", 0.2721, 0.5221, 0.875]], "relaxed_in": "r²SCAN", "starting_structure": "a measured one from the Crystallography Open Database"}, "ground_state": {"method": "r²SCAN", "program": "dft", "energy_above_hull_meV_per_atom": 0, "magnetic_order": "none"}, "notes_on_the_results": {"notes": ["Its phonons live so long that scattering by electrons, which is left out, may well dominate. So the conductivity may be several times too high, and fall too fast with temperature.", "The conductivity would be 3% higher without four-phonon scattering, and unchanged in the relaxation-time approximation.", "Our own correction for the longest sound waves, which phono3py's mesh samples poorly, gives 16% of the conductivity.", "Tunnelling isn't calculated again for the mean values without four-phonon scattering, with one isotope of each element and in grains, but is held at 0.38 W/(m K).", "By the fitted force constants, the lowest optical mode at Γ is 61 cm⁻¹, with 99% of its kinetic energy on Zr (32% on Zr1 and 31% on Zr3); and the lowest mode of the waves that double the cell, at the zone-boundary point q = (0, 0, 1), is 50 cm⁻¹, moving the atoms mostly perpendicular to c, with 93% of its kinetic energy on Zr (25% on Zr3 and 20% on Zr2).", "A separate calculation of its harmonic spectrum, by frozen waves, found no imaginary mode at its own wavevectors."]}, "run_times": {"this_property": ["Drawing of randomly displaced supercells: 3 s on 4 vCPUs (Intel Xeon).", "r²SCAN single point, 36 runs: from 76 s (132 atoms, 2×2×2 k-mesh) to 10 min (220 atoms, 12 k-points) on 16 vCPUs (AMD EPYC), summing to 3.0 h.", "phono3py and FourPhonon, phonon Boltzmann transport with three-phonon scattering and randomly sampled four-phonon processes, after a fit of force constants to given forces (44 atoms, 150 three-phonon q-points): 8.9 min on 16 vCPUs (AMD EPYC).", "Together these used 50 vCPU-hours."]}}